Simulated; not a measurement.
{"material": "amorphous Sb₅₄Se₄₆", "family": "infrared chalcogenide glasses", "design": {"base": "Se", "second": "Sb", "second_percent": 54, "third": null, "third_percent": 0, "fourth": null, "fourth_percent": 0}, "nominal_atomic_percent": {"Sb": 54.0, "Se": 46.0}, "method": "One cell of this glass, which learned potentials quenched from the melt and DFT then relaxed. One cell's values scatter about the glass's. The melts were cooled under a load, which was chosen to bring six trial glasses near their measured densities. So fast a quench leaves more disorder than a real glass has, and the composition may really crystallise or unmix. VASP then calculated the cells in r²SCAN+rVV10 at one k-point, without spin. A cell counts as relaxed if no force is over 0.15 eV/Å. A learned potential proposes how the ions follow a strain or a field, and directions in which it slides are pinned. That can leave one cell's modulus a fifth too high. The moduli are Voigt's averages, an upper bound. Neighbours are counted within 0.4 Å of the sum of their covalent radii but not across four-membered rings, and their means are over the atoms. The mean bond length averages each kind of bond's median. The formation energy is from the elements' crystals and molecules, whose runs had their own cutoff and k-meshes, with no correction. The electrons' responses are plain r²SCAN's. The spectrum is of independent electrons on a finer mesh, with the empty bands raised by HSE06's shift. Tauc's line is fitted where α is 100,000 to 400,000 per cm. The index is at 1550 nm, from that spectrum alone. The index leaves out the defects' absorption, below the Tauc gap or under 0.25 eV in r²SCAN. A nearly gapless cell's index can be a fifth from the others'.", "check_against_measurements": {"summary": "Against measurements on chalcogenide films and glasses, this method's mean error, and its root-mean-square error in a change, were: density 3% low and 4% (32 cases, and 1 with no value); Young's modulus 14% low and 20% (32 cases); index 7% high and 11% (18 cases); dielectric constant κ 4% high and 24% (8 cases, and 2 with no value); Tauc gap 22% low and 29% (27 cases). Over amorphous materials of all sorts, they were 1% high and 2% for 50 bond lengths, and 1% high and 13% for 53 coordination numbers. Between like materials the Tauc gap did no better than predicting no change. There were too few cases to judge dielectric constant κ. No formation energy or thermal conductivity was compared.", "properties": {"density": {"bar": "met", "least_change_taken_as_resolved": "10%"}, "Young's modulus": {"bar": "missed, with an error in a change of 20%, against a bar of 13% and 44% for predicting no change", "least_change_taken_as_resolved": "22%"}, "refractive index": {"bar": "missed, with an error in a change of 11%, against a bar of 3.5% and 22% for predicting no change", "least_change_taken_as_resolved": "13%"}, "mean bond length": {"bar": "missed, with an error in a change of 2.7% among films, against a bar of 2% and 22% for predicting no change", "least_change_taken_as_resolved": "4%"}, "mean coordination number": {"bar": "missed, with an error in a change of 13% (15% among films), against a bar of 10% and 69% for predicting no change", "least_change_taken_as_resolved": "17%"}}, "failed": {"Tauc gap, between like materials": "an error in a change of 29%, against a bar of 9% and 24% for predicting no change"}}, "atoms_in_the_cell": {"Sb": 54, "Se": 46}, "density_g_per_cm3": 5.446, "youngs_modulus_gpa": 20.99, "mean_coordination": 2.66, "mean_bond_length_angstrom": 2.722, "formation_energy_ev_per_atom": -0.086, "static_dielectric_constant": 32.905, "refractive_index": 4.24, "tauc_gap_ev": 0.719, "bulk_modulus_gpa": 17.053, "shear_modulus_gpa": 8.105, "electronic_dielectric_constant": 16.34, "hse06_gap_between_levels_at_gamma_ev": 0.759, "failures": [], "structure_from_the_learned_potential": {"cubic_cell_side_angstrom": 14.33, "positions_angstrom": {"Sb": [[4.663, 14.056, 13.866], [8.09, 4.888, 12.007], [10.42, 13.714, 11.127], [4.533, 8.215, 11.89], [2.387, 4.16, 6.97], [8.879, 1.062, 4.485], [10.986, 6.988, 10.871], [8.806, 1.284, 12.764], [0.681, 11.846, 7.277], [14.098, 3.178, 13.501], [14.031, 1.657, 7.34], [9.018, 11.712, 2.879], [3.7, 9.581, 9.512], [0.13, 14.191, 1.178], [10.903, 12.695, 7.372], [12.876, 8.228, 12.601], [3.689, 0.41, 3.221], [4.99, 1.634, 8.195], [4.992, 2.017, 12.181], [0.124, 0.238, 10.866], [7.723, 10.467, 7.65], [10.638, 9.388, 9.305], [7.923, 3.992, 6.958], [4.48, 8.924, 6.78], [12.446, 10.293, 1.163], [11.105, 2.992, 1.914], [3.085, 4.072, 4.159], [0.545, 7.441, 10.655], [12.372, 10.717, 11.217], [2.988, 1.766, 10.256], [6.538, 5.363, 3.469], [5.828, 9.96, 1.691], [6.546, 14.132, 5.702], [8.04, 14.28, 1.909], [8.849, 8.018, 2.82], [4.631, 12.156, 10.582], [12.455, 11.533, 5.173], [2.7, 0.98, 6.465], [5.029, 5.539, 10.992], [11.08, 1.264, 6.668], [2.333, 4.581, 10.27], [14.068, 7.072, 2.09], [11.715, 12.694, 2.612], [12.298, 5.568, 3.759], [8.314, 9.93, 11.129], [0.509, 1.938, 3.21], [2.581, 10.92, 13.928], [1.062, 7.771, 5.548], [5.866, 10.785, 12.837], [13.081, 8.627, 7.199], [10.879, 3.999, 9.252], [11.002, 7.11, 5.869], [3.338, 7.172, 1.425], [4.748, 4.473, 13.72]], "Se": [[2.47, 6.783, 7.494], [3.217, 9.594, 2.307], [11.547, 6.757, 1.51], [4.917, 1.612, 1.283], [6.655, 8.995, 3.974], [1.024, 9.753, 9.568], [5.512, 3.091, 4.358], [2.652, 13.297, 8.15], [4.13, 6.509, 4.03], [7.101, 13.151, 13.564], [0.487, 3.949, 1.566], [0.141, 13.313, 5.172], [5.544, 12.937, 3.531], [9.007, 3.488, 3.359], [7.505, 6.242, 5.714], [2.227, 12.309, 11.706], [5.421, 11.377, 6.901], [12.294, 1.605, 3.775], [10.315, 9.28, 4.545], [2.245, 8.356, 13.167], [5.266, 4.172, 7.929], [8.973, 7.294, 12.678], [1.402, 1.131, 13.469], [14.252, 11.429, 13.931], [10.334, 11.536, 12.763], [9.805, 1.598, 8.951], [14.076, 9.487, 3.031], [5.784, 7.55, 0.57], [7.076, 1.993, 10.732], [10.81, 4.066, 6.526], [13.805, 2.639, 9.788], [8.664, 5.422, 9.0], [10.32, 3.491, 12.285], [7.258, 4.147, 0.061], [12.455, 0.265, 12.51], [8.855, 9.769, 0.895], [2.26, 12.925, 1.999], [13.277, 6.515, 8.754], [10.379, 0.627, 0.799], [7.811, 12.143, 9.651], [14.202, 4.06, 6.198], [8.655, 12.578, 5.686], [2.423, 10.011, 5.603], [6.69, 8.578, 9.363], [13.235, 13.286, 8.753], [1.568, 4.881, 12.79]]}}, "structure_relaxed_by_dft": {"cubic_cell_side_angstrom": 14.6, "positions_angstrom": {"Sb": [[4.728, 14.31, 14.205], [8.256, 4.898, 12.336], [10.545, 14.057, 11.432], [4.576, 8.314, 12.191], [2.361, 4.243, 6.974], [8.602, 1.069, 4.854], [11.154, 7.016, 11.194], [8.89, 1.282, 13.176], [0.916, 12.298, 7.547], [14.436, 3.316, 13.819], [14.215, 1.619, 7.446], [9.256, 11.927, 3.2], [3.837, 9.6, 9.712], [0.009, 14.513, 0.926], [11.095, 12.901, 7.352], [13.071, 8.475, 12.788], [3.571, 0.288, 3.159], [5.33, 2.004, 8.515], [4.901, 2.041, 12.49], [0.054, 0.337, 10.994], [7.917, 10.493, 7.875], [10.775, 9.365, 9.568], [7.965, 4.233, 7.07], [4.536, 8.958, 6.925], [12.787, 10.49, 1.287], [11.141, 2.953, 1.91], [3.244, 4.283, 4.17], [0.466, 7.633, 10.803], [12.453, 10.929, 11.39], [3.074, 1.925, 10.347], [6.621, 5.911, 3.689], [6.202, 10.117, 1.618], [5.994, 14.348, 5.909], [8.191, 14.494, 2.215], [9.22, 8.118, 2.735], [4.687, 12.204, 10.772], [12.862, 11.786, 5.327], [3.422, 1.05, 6.475], [5.084, 5.608, 11.307], [11.333, 1.2, 6.689], [2.4, 4.765, 10.512], [14.42, 7.13, 2.244], [11.97, 12.894, 2.822], [12.575, 5.664, 3.928], [8.5, 10.045, 11.35], [0.414, 1.878, 3.105], [2.552, 11.145, 14.076], [1.038, 7.935, 5.627], [5.912, 10.997, 13.109], [13.409, 8.846, 7.3], [11.03, 4.055, 9.158], [11.278, 7.362, 5.943], [3.471, 7.537, 1.384], [4.789, 4.5, 14.051]], "Se": [[2.365, 6.811, 7.562], [3.523, 9.94, 2.218], [11.926, 6.779, 1.594], [5.097, 1.505, 1.442], [6.968, 8.966, 3.929], [1.17, 9.873, 9.711], [5.656, 3.442, 4.412], [2.884, 13.817, 8.305], [4.098, 6.79, 4.074], [7.082, 13.378, 13.717], [0.553, 4.015, 1.63], [0.251, 13.55, 5.346], [5.173, 12.969, 3.807], [9.066, 3.42, 3.249], [7.642, 6.564, 5.97], [2.307, 12.581, 11.83], [5.635, 11.333, 6.912], [12.517, 1.766, 3.82], [10.773, 9.421, 4.386], [2.234, 8.513, 13.366], [5.349, 4.532, 8.092], [9.255, 7.268, 13.032], [1.438, 1.268, 13.744], [14.426, 11.638, 14.129], [10.495, 11.843, 12.969], [10.067, 1.597, 8.974], [14.515, 9.622, 3.032], [5.977, 7.682, 0.569], [7.055, 2.084, 11.172], [10.875, 4.136, 6.545], [14.027, 2.676, 9.877], [8.817, 5.466, 9.205], [10.419, 3.4, 12.611], [7.287, 4.155, 0.072], [12.649, 0.37, 12.676], [9.079, 9.914, 0.912], [2.092, 13.185, 1.791], [13.536, 6.725, 8.844], [10.426, 0.54, 0.925], [7.964, 12.205, 9.848], [14.502, 3.969, 6.146], [8.934, 12.905, 5.801], [2.533, 10.106, 5.773], [6.876, 8.687, 9.57], [13.607, 13.547, 8.973], [1.7, 4.961, 13.051]]}}, "run_times": ["melt and quench on a learned NEP in LAMMPS, and an anneal on PET-MAD-S 1.6, 6 runs (100 atoms): 1,095 to 1,286 s each on 4 vCPUs (AMD EPYC).", "r²SCAN+rVV10 relaxation in VASP, 6 runs (100 atoms): 330 to 2,841 s each on 16 vCPUs (AMD EPYC, Intel Xeon).", "r²SCAN response to a field in VASP, with no result, 2 runs: 4,171 to 6,886 s each on 16 vCPUs (AMD EPYC, Intel Xeon).", "r²SCAN+rVV10 elastic constants in VASP, 6 runs (100 atoms): 810 to 1,522 s each on 16 vCPUs (AMD EPYC, Intel Xeon).", "HSE06 levels in VASP, 4 runs (100 atoms): 167 to 272 s each on 16 vCPUs (AMD EPYC, Intel Xeon).", "r²SCAN optical spectrum in VASP, 4 runs (100 atoms): 424 to 766 s each on 16 vCPUs (AMD EPYC, Intel Xeon).", "r²SCAN response to a field in VASP, 2 runs (100 atoms): 2,387 to 7,623 s each on 16 vCPUs (AMD EPYC, Intel Xeon).", "r²SCAN+rVV10 force constants in VASP, 2 runs (100 atoms): 392 to 606 s each on 16 vCPUs (AMD EPYC)."]}